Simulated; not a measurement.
{"material": "ZrO2 with Mg on 6.25% of the cation sites and Mo on 6.25% of the cation sites, stress-free", "series": ["Fluorite oxides with 2 Mg on cation sites and 2 Mo on cation sites, in a cell of 32 formula units, stress-free: the host changes", "ZrO2 with n Mg on cation sites and n Mo on cation sites, in a cell of 32 formula units, stress-free: the number n changes", "ZrO2 with 2 X on cation sites and 2 Mo on cation sites, in a cell of 32 formula units, stress-free: the element X changes"], "method": "Plane-wave PAW DFT in our DFT code, with static nuclei, in a neutral periodic cell of 32 formula units, Zr28Mg2Mo2O64. Structures were searched with the learned potential PET-MAD, which also proposed the steps, and relaxed on r²SCAN+rVV10's forces at the k-point (¼, ¼, ¼). Values in r²SCAN, PBEsol and LDA are each relaxed again in that functional, on its own lattice, and HSE06's are single points on the r²SCAN+rVV10 structures. Energies, gaps and charges are taken on four k-points that include Γ, after a search for lower electronic states, which also tries spin in the main method, and in the others if the gap is narrow. A gap is between the last filled and the first empty level there, a defect's included. The smooth cutoff is centred at 570 eV, or 510 eV in HSE06. The cell's edges are free and its angles held, but for the monoclinic phase's own. The polar phase's long axis is a, its polar and spacer layers alternate along b, and its polar axis is c. Space groups are those of the pure oxides. Each phase was tested for a plateau by relaxing its atoms further, towards 0.001 eV/Å, and then its cell if they moved, and any fall of over 0.5 meV per formula unit was kept. The cations are in one fixed quasi-random arrangement. Coordinations are Hoppe's effective ones, with their weighted bond lengths. The search for the tetragonal phase leans against forms in which Hf and Zr lose their eighth bond, and of two searches for a sevenfold phase, one that keeps it whole is preferred to one that half collapses. Two cells' levels are lined up by the mean electrostatic potential at their O atoms. There is no vibrational, surface or interface energy.", "known_errors": ["The checks against measurements give mean differences, for r²SCAN+rVV10 unless another method is named. Our marks were set beforehand. A value's is in brackets, and changes between compositions or stresses have to be within 50% of their size, with 80% going the right way.", "The polar phase's lattice constants, against measured ones of HfO2 with Ce, Y or Zr and of ZrO2: 0.6% off on 16 values (mark 1%). This met our marks.", "The HSE06 gap, against a film of Hf0.5Zr0.5O2: 6% too high on 1 value (mark 10%). This met our marks.", "The tetragonal phase's energy over the monoclinic's at 0 K, against the heats of that change in hot HfO2 and ZrO2: 28% too high on 2 values (mark 30%); the change is 98% off. This missed our marks.", "Whether the dopants with which one lab found a high remanent polarisation (Y, La, Sr, Ba, Nd, Sm and Er) favour polar over monoclinic HfO2, at 6.25%, more than those with a low one (Al, Ga, In, Mg, Co and Ni): 42 of 42 pairs go the right way. This met our marks. The order within either group wasn't tested.", "Which way HfO2's phases move with more Y, Sr, Ba, Mg or Ce, against experiment: 5 of 6 go the right way. This met our marks. The wrong one is Mg's.", "Other dopants weren't checked, nor the effects of vacancies or strain.", "VASP's r²SCAN+rVV10 differs by 6% on 23 energies (of 36 meV per formula unit on average).", "In undoped crystals, on 33 energies (of 47 meV per formula unit on average), the differences from the RPA are 6% for r²SCAN+rVV10, 33% for r²SCAN, 13% for PBEsol, 35% for LDA and 50% for HSE06.", "A doped cell's stress-free phases are searched twice, the second time harder. So a lower form may remain.", "Another quasi-random arrangement of the dopants changed 84 energies between phases by 24% on average, and 28 meV per formula unit at most."], "energy_over_the_polar_phase_meV_per_formula_unit": {"monoclinic (P2₁/c)": {"r²SCAN+rVV10": -26.2, "r²SCAN": -40.6, "PBEsol": -43.9, "LDA": -32.2, "HSE06": -50.9, "methods_agree_on_the_sign": "yes"}, "antipolar orthorhombic (Pbca)": {"r²SCAN+rVV10": -5.6, "r²SCAN": -0.1, "PBEsol": -4.0, "LDA": -6.7, "HSE06": 3.8, "methods_agree_on_the_sign": "no"}, "tetragonal (P4₂/nmc)": {"r²SCAN+rVV10": -0.1, "r²SCAN": -1.1, "PBEsol": 2.1, "LDA": -1.2, "HSE06": -5.5, "methods_agree_on_the_sign": "no"}}, "lowest_of_these": {"r²SCAN+rVV10": "monoclinic", "r²SCAN": "monoclinic", "PBEsol": "monoclinic", "LDA": "monoclinic", "HSE06": "monoclinic"}, "r²SCAN+rVV10_over_the_polar_phase_in_two_other_quasi_random_arrangements_searched_once_meV_per_formula_unit": [{"monoclinic": -36.7, "antipolar": -5.8, "tetragonal": -23.9}, {"monoclinic": -21.3, "antipolar": -10.7, "tetragonal": 10.9}], "changes": {"from": "ZrO2, stress-free", "the monoclinic (P2₁/c) phase's energy over the polar phase's, in meV per formula unit": {"r²SCAN+rVV10": 8.0, "r²SCAN": 9.8, "PBEsol": 8.8, "LDA": 7.3, "HSE06": 11.8, "methods_agree_on_the_sign": "yes"}, "the antipolar orthorhombic (Pbca) phase's energy over the polar phase's, in meV per formula unit": {"r²SCAN+rVV10": 8.2, "r²SCAN": 9.9, "PBEsol": 7.2, "LDA": 6.5, "HSE06": 11.2, "methods_agree_on_the_sign": "yes"}, "the tetragonal (P4₂/nmc) phase's energy over the polar phase's, in meV per formula unit": {"r²SCAN+rVV10": -26.9, "r²SCAN": -31.5, "PBEsol": -23.9, "LDA": -11.3, "HSE06": -37.2, "methods_agree_on_the_sign": "yes"}, "the polar phase's gap, in eV": {"r²SCAN+rVV10": -2.15, "r²SCAN": -2.12, "PBEsol": -1.9, "LDA": -1.95, "HSE06": -2.28, "methods_agree_on_the_sign": "yes"}, "the polar phase's last filled and first empty levels, in eV": {"HSE06": [0.15, -2.12]}}, "phases": {"polar orthorhombic (Pca2₁)": {"search": "PET-MAD relaxed 51 starts, of which 51 kept this phase, and r²SCAN+rVV10 refined 2.", "r²SCAN+rVV10": {"a_b_c_A": [5.264, 5.035, 5.069], "volume_per_cation_site_A3": 33.59, "by_element": {"Mg": {"coordination": 6.1, "bond_A": 2.14, "bader_charge_e": 1.77}, "Zr": {"coordination": 6.6, "bond_A": 2.138, "bader_charge_e": 2.69}, "Mo": {"coordination": 6.0, "bond_A": 1.953, "bader_charge_e": 2.85}, "O": {"coordination": 3.3, "bond_A": 2.117, "bader_charge_e": -1.32}}, "mean_anion_shifts_from_fluorite_A": {"tetragonal_along_a": 0.365, "polar_along_c": 0.272, "antipolar_along_c": 0.275}, "rms_shift_from_the_pure_phase_A": 0.1}, "r²SCAN": {"a_b_c_A": [5.286, 5.048, 5.084]}, "PBEsol": {"a_b_c_A": [5.249, 5.027, 5.059]}, "LDA": {"a_b_c_A": [5.2, 4.991, 5.017]}, "gap_eV": {"r²SCAN+rVV10": 2.25, "r²SCAN": 2.28, "PBEsol": 1.97, "LDA": 1.95, "HSE06": 3.24}}, "monoclinic (P2₁/c)": {"search": "PET-MAD relaxed 51 starts, of which 51 kept this phase, and r²SCAN+rVV10 refined 2.", "r²SCAN+rVV10": {"a_b_c_A": [5.273, 5.106, 5.205], "angles_deg": [90.0, 90.0, 99.0], "volume_per_cation_site_A3": 34.6, "by_element": {"Mg": {"coordination": 5.6, "bond_A": 2.113, "bader_charge_e": 1.77}, "Zr": {"coordination": 6.6, "bond_A": 2.136, "bader_charge_e": 2.68}, "Mo": {"coordination": 6.1, "bond_A": 1.96, "bader_charge_e": 2.85}, "O": {"coordination": 3.3, "bond_A": 2.119, "bader_charge_e": -1.32}}}, "r²SCAN": {"a_b_c_A": [5.32, 5.132, 5.195], "angles_deg": [90.0, 90.0, 99.2]}, "PBEsol": {"a_b_c_A": [5.278, 5.107, 5.187], "angles_deg": [90.0, 90.0, 99.4]}, "LDA": {"a_b_c_A": [5.218, 5.063, 5.157], "angles_deg": [90.0, 90.0, 99.4]}, "gap_eV": {"r²SCAN+rVV10": 2.19, "r²SCAN": 2.18, "PBEsol": 1.89, "LDA": 1.91, "HSE06": 3.15}, "last_filled_and_first_empty_levels'_shifts_from_the_polar_phase_eV": {"HSE06": [-0.01, -0.1]}}, "antipolar orthorhombic (Pbca)": {"search": "PET-MAD relaxed 51 starts, of which 51 kept this phase, and r²SCAN+rVV10 refined 2.", "r²SCAN+rVV10": {"a_b_c_A": [5.236, 5.008, 5.07], "volume_per_cation_site_A3": 33.24, "by_element": {"Mg": {"coordination": 6.4, "bond_A": 2.17, "bader_charge_e": 1.78}, "Zr": {"coordination": 6.7, "bond_A": 2.142, "bader_charge_e": 2.69}, "Mo": {"coordination": 6.4, "bond_A": 1.973, "bader_charge_e": 2.86}, "O": {"coordination": 3.3, "bond_A": 2.123, "bader_charge_e": -1.32}}}, "r²SCAN": {"a_b_c_A": [5.246, 5.022, 5.085]}, "PBEsol": {"a_b_c_A": [5.225, 5.001, 5.06]}, "LDA": {"a_b_c_A": [5.187, 4.963, 5.017]}, "gap_eV": {"r²SCAN+rVV10": 2.29, "r²SCAN": 2.3, "PBEsol": 2.01, "LDA": 2.0, "HSE06": 3.29}, "last_filled_and_first_empty_levels'_shifts_from_the_polar_phase_eV": {"HSE06": [-0.12, -0.07]}}, "tetragonal (P4₂/nmc)": {"search": "PET-MAD relaxed 67 starts, of which 67 kept this phase, and r²SCAN+rVV10 refined 7.", "r²SCAN+rVV10": {"a_b_c_A": [5.204, 5.095, 5.074], "volume_per_cation_site_A3": 33.64, "by_element": {"Mg": {"coordination": 5.4, "bond_A": 2.12, "bader_charge_e": 1.78}, "Zr": {"coordination": 6.6, "bond_A": 2.147, "bader_charge_e": 2.69}, "Mo": {"coordination": 4.1, "bond_A": 1.812, "bader_charge_e": 2.82}, "O": {"coordination": 3.1, "bond_A": 2.104, "bader_charge_e": -1.32}}, "rms_shift_from_the_pure_phase_A": 0.23, "share_of_Hf_and_Zr_with_eight_bonds_of_those_that_vacancies_allow": 0.75}, "r²SCAN": {"a_b_c_A": [5.229, 5.108, 5.089]}, "PBEsol": {"a_b_c_A": [5.181, 5.089, 5.066]}, "LDA": {"a_b_c_A": [5.123, 5.048, 5.025]}, "gap_eV": {"r²SCAN+rVV10": 2.54, "r²SCAN": 2.63, "PBEsol": 2.26, "LDA": 2.2, "HSE06": 3.55}, "last_filled_and_first_empty_levels'_shifts_from_the_polar_phase_eV": {"HSE06": [-0.13, 0.18]}}, "non-polar orthorhombic (Pbcn)": {"search": "PET-MAD relaxed 51 starts, of which 51 kept this phase, and r²SCAN+rVV10 refined 2.", "not_found": "In r²SCAN+rVV10 it relaxed to a structure nearer to the tetragonal phase. It ended 0.23 Å rms from the pure tetragonal phase, with 0 atoms over 0.7 Å from its sites, and 10% of the way to the antipolar phase. That end lies at -0.1 meV per formula unit from the polar phase."}}, "r²SCAN+rVV10_structure_of_the_polar_phase": {"cell_A": [[10.527, 0.0, 0.0], [0.0, 10.07, 0.0], [0.0, 0.0, 10.138]], "fractional_positions": {"Mg": "0.0174 0.0056 0.0072; 0.5283 0.4964 0.5080", "Zr": "0.0176 0.0108 0.4972; 0.9832 0.2388 0.2466; 0.9873 0.2366 0.7504; 0.0120 0.5087 0.0019; 0.0109 0.5084 0.5002; 0.9837 0.7484 0.2537; 0.9809 0.7467 0.7559; 0.2328 0.0118 0.2432; 0.2313 0.0075 0.7521; 0.2606 0.2369 0.9920; 0.2697 0.2436 0.4976; 0.2320 0.5041 0.7514; 0.2681 0.7482 0.9928; 0.2605 0.7431 0.5015; 0.5122 0.0084 0.0038; 0.5126 0.0066 0.4936; 0.4900 0.2478 0.2600; 0.4860 0.2397 0.7487; 0.5142 0.5078 0.9964; 0.4867 0.7388 0.2498; 0.7371 0.0119 0.2469; 0.7409 0.0098 0.7582; 0.7665 0.2417 0.0014; 0.7653 0.2423 0.5017; 0.7308 0.5112 0.2514; 0.7334 0.5055 0.7482; 0.7709 0.7491 0.0009; 0.7608 0.7400 0.4987", "Mo": "0.2316 0.5127 0.2493; 0.4847 0.7313 0.7393", "O": "0.1352 0.1545 0.1271; 0.1188 0.1465 0.3741; 0.1352 0.1416 0.6230; 0.1220 0.1470 0.8715; 0.0697 0.4216 0.1914; 0.1876 0.4165 0.4151; 0.0687 0.4057 0.6751; 0.1831 0.4126 0.9317; 0.1481 0.6388 0.1342; 0.1105 0.6432 0.3762; 0.1378 0.6384 0.6266; 0.1126 0.6440 0.8803; 0.0712 0.9083 0.1836; 0.1855 0.9091 0.4264; 0.0730 0.9025 0.6707; 0.1832 0.9081 0.9250; 0.3836 0.1245 0.1270; 0.3674 0.1028 0.3747; 0.3844 0.1002 0.6251; 0.3671 0.1012 0.8765; 0.3081 0.3666 0.1872; 0.4319 0.3389 0.4316; 0.3163 0.3391 0.6794; 0.4287 0.3418 0.9288; 0.3818 0.6033 0.1239; 0.3426 0.6095 0.3609; 0.3974 0.6119 0.6228; 0.3680 0.6100 0.8661; 0.3262 0.8514 0.1633; 0.4308 0.8355 0.4294; 0.3222 0.8284 0.6887; 0.4394 0.8354 0.9145; 0.6344 0.1454 0.1266; 0.6164 0.1420 0.3758; 0.6342 0.1295 0.6270; 0.6124 0.1446 0.8782; 0.5640 0.4099 0.1744; 0.6851 0.4019 0.4217; 0.5723 0.4024 0.6845; 0.6838 0.4156 0.9316; 0.6327 0.6452 0.1195; 0.6128 0.6429 0.3742; 0.6296 0.6476 0.6303; 0.6038 0.6513 0.8650; 0.5658 0.9111 0.1832; 0.6809 0.9097 0.4329; 0.5566 0.8850 0.6857; 0.6806 0.9146 0.9355; 0.8826 0.1067 0.1237; 0.8672 0.1075 0.3744; 0.8877 0.1024 0.6255; 0.8611 0.1160 0.8712; 0.8223 0.3471 0.1765; 0.9370 0.3378 0.4314; 0.8191 0.3400 0.6781; 0.9361 0.3432 0.9298; 0.8893 0.6130 0.1263; 0.8627 0.6050 0.3768; 0.8827 0.6068 0.6266; 0.8611 0.6065 0.8774; 0.8146 0.8403 0.1832; 0.9307 0.8410 0.4315; 0.8115 0.8408 0.6802; 0.9281 0.8466 0.9242"}}, "run_times": ["one phase's search with PET-MAD, and its r²SCAN+rVV10 relaxations in our DFT code, 20 runs (96 atoms): 136 to 654 s each on 8 vCPUs (AMD EPYC, AMD EPYC 9755, Intel Xeon, Intel Xeon Platinum 8488C).", "tighter r²SCAN+rVV10 relaxations of the phases in our DFT code, 12 runs (96 atoms): 42 to 81 s each on 8 vCPUs (AMD EPYC 9755).", "r²SCAN+rVV10 single points in our DFT code, with a search for lower electronic states and Bader charges (96 atoms): 1,454 s on 8 vCPUs (AMD EPYC 9755).", "the phases, bands and saddle relaxed again in r²SCAN, in our DFT code, with steps from PET-MAD (96 atoms): 3,245 s on 8 vCPUs (AMD EPYC 9755).", "tighter r²SCAN relaxations of the phases in our DFT code (96 atoms): 193 s on 8 vCPUs (AMD EPYC 9755).", "r²SCAN single points in our DFT code, with a search for lower electronic states (96 atoms): 588 s on 8 vCPUs (AMD EPYC 9755).", "the phases, bands and saddle relaxed again in PBEsol, in our DFT code, with steps from PET-MAD (96 atoms): 2,053 s on 8 vCPUs (AMD EPYC 9755).", "tighter PBEsol relaxations of the phases in our DFT code (96 atoms): 187 s on 8 vCPUs (AMD EPYC 9755).", "PBEsol single points in our DFT code, with a search for lower electronic states (96 atoms): 166 s on 8 vCPUs (AMD EPYC 9755).", "the phases, bands and saddle relaxed again in LDA, in our DFT code, with steps from PET-MAD (96 atoms): 3,308 s on 8 vCPUs (AMD EPYC 9755).", "tighter LDA relaxations of the phases in our DFT code (96 atoms): 132 s on 8 vCPUs (AMD EPYC 9755).", "LDA single points in our DFT code, with a search for lower electronic states (96 atoms): 170 s on 8 vCPUs (AMD EPYC 9755).", "HSE06 single points in our DFT code, with a search for lower electronic states, 2 runs (96 atoms): 57 to 71 s each on one H100.", "r²SCAN+rVV10 single points in our DFT code, with a search for lower electronic states, 3 runs (96 atoms): 175 to 201 s each on 8 vCPUs (AMD EPYC 9755)."]}